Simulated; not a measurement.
{"formula": "HgC12N6H8Br2", "space_group": "P-1", "property": "relaxed structure and formation energy", "method": {"name": "r²SCAN+rVV10", "program": "dft", "known_error": "On molecular and organic crystals with hydrogen in our tests, none with a Hubbard U, it put 14 formation energies 0.1 eV per atom below their measured enthalpies, and made volumes 5% too small, on average. Its competing phases and elements may have used one too. Put on one zero, their energies agreed within 0.13 meV per atom in nine of ten, but about one magnetic run in fifty ended in another state."}, "notes": ["The values with spin–orbit coupling rest on a further run, with no atom moved. All the others leave it out.", "The hull is built from a list of measured and predicted phases of these elements, in the same method. Most of those were relaxed by a learned potential and then loosely by DFT, which in a few left the potential's cell as it was.", "The formation energy leaves out zero-point energy, which matters with so much hydrogen.", "An organic compound can lie far above the hull and still keep, since its bonds change only over high barriers.", "A label such as C1 counts that element's sites, in the structure's order.", "Our list of phases has no other structure of this formula, so none was compared.", "The gap in r²SCAN+rVV10 is typically 20 to 30% too narrow, by our tests."], "values": {"formation_energy_eV_per_atom": 0.082, "energy_above_hull_meV_per_atom": 337, "cohesive_energy_eV_per_atom": 4.87, "band_gap_eV": 1.36, "gap_is_direct": true, "least_direct_gap_eV": 1.36, "density_g_per_cm3": 2.81, "volume_Å3_per_atom": 12.16, "magnetic_order": "none", "formation_energy_with_spin_orbit_eV_per_atom": 0.083, "band_gap_with_spin_orbit_eV": 1.34, "least_direct_gap_with_spin_orbit_eV": 1.34, "dimensions_of_bonding": 1, "is_polar": false, "nearest_neighbours_Å": {"C–H": 1.08, "N–N": 1.3, "C–N": 1.33, "Hg–Br": 2.53}, "neighbours": {"Hg": "2 Br at 2.53 Å and 4 N (2 at 2.64 and 2 at 2.74 Å)", "C1": "2 N at 1.34 Å and 1 C at 1.47 Å", "C2": "1 N at 1.34 Å and 2 C at 1.39 and 1.47 Å", "C3, C4 and C5": "1 H at 1.08 Å and 2 C at 1.39 Å (C–C–C 118 to 119°)", "C6": "1 H at 1.09 Å, 1 N at 1.33 Å and 1 C at 1.39 Å (N–C–C 123°)", "N1": "1 N at 1.30 Å, 1 C at 1.34 Å (N–N–C 119°) and 1 Hg at 2.74 Å", "N2": "1 N at 1.30 Å and 1 C at 1.34 Å (N–N–C 118°)", "N3": "2 C at 1.33 and 1.34 Å (118° apart) and 1 Hg at 2.64 Å", "H1, H2, H3 and H4": "1 C at 1.08 to 1.09 Å", "Br": "1 Hg at 2.53 Å"}, "lowest_mixture_of_other_formulas": [{"formula": "NH4Br", "space_group": "P-43m", "share_of_atoms": 0.414, "formation_energy_eV_per_atom": -0.6, "structure_is_from": "the Materials Project"}, {"formula": "C", "share_of_atoms": 0.414}, {"formula": "N2", "space_group": "P4_2/mnm", "share_of_atoms": 0.138, "formation_energy_eV_per_atom": -0.047, "structure_is_from": "the Materials Project"}, {"formula": "Hg", "share_of_atoms": 0.035}], "energy_above_that_mixture_meV_per_atom": 337}, "measured": ["Measured at 298 K: a = 7.366 Å, b = 7.668 Å, c = 7.896 Å, α = 115.26°, β = 93.94° and γ = 107.42° (Saghatforoush et al., Journal of Solid State Chemistry, 2016; COD 1561625). The relaxed volume is 5.9% smaller. In the measured cell, the relaxed fractional coordinates put every atom but H within 0.16 Å of its measured place, and every H within 0.33 Å. A measured place of H is often rough, above all where it was found with X-rays, which hardly see H and put it too near the atom that it is bonded to. One Hg atom's 2 nearest Br in the measured crystal lie at a mean of 2.45 Å, and in the relaxed one the same atoms lie at a mean of 2.53 Å. Either the calculation or the measurement may be at fault, since published coordinates are often much less sure than the cell.", "Measured: volume 12.92 Å³/atom (298 K, diffraction)."], "structure": {"cell": {"a": 7.424, "b": 7.664, "c": 7.414, "alpha": 114.87, "beta": 92.88, "gamma": 109.2}, "sites": [["Hg", "1a", 0, 0, 0], ["C", "2i", 0.1505, 0.5072, 0.4194], ["C", "2i", 0.3263, 0.5156, 0.3344], ["C", "2i", 0.3436, 0.486, 0.8101], ["C", "2i", 0.3441, 0.2986, 0.6652], ["C", "2i", 0.4886, 0.703, 0.4099], ["C", "2i", 0.4871, 0.3349, 0.1221], ["N", "2i", 0.0037, 0.3211, 0.3566], ["N", "2i", 0.1489, 0.6869, 0.5625], ["N", "2i", 0.3252, 0.3353, 0.1908], ["H", "2i", 0.216, 0.4944, 0.8724], ["H", "2i", 0.2153, 0.1555, 0.6087], ["H", "2i", 0.4844, 0.8446, 0.5277], ["H", "2i", 0.482, 0.1858, 0.0073], ["Br", "2i", 0.1383, 0.8291, 0.1652]], "relaxed_in": "r²SCAN+rVV10", "before_relaxation": {"source": "a measured one from the Crystallography Open Database", "space_group": "P-1", "cell": {"a": 7.366, "b": 7.668, "c": 7.896, "alpha": 115.26, "beta": 93.94, "gamma": 107.42}, "sites": [["Hg", "1a", 0, 0, 0], ["C", "2i", 0.1513, 0.5129, 0.4254], ["C", "2i", 0.3284, 0.526, 0.3455], ["C", "2i", 0.3463, 0.4653, 0.7972], ["C", "2i", 0.3486, 0.2844, 0.6519], ["C", "2i", 0.486, 0.7119, 0.4216], ["C", "2i", 0.4899, 0.3565, 0.1357], ["N", "2i", 0.0085, 0.3251, 0.3594], ["N", "2i", 0.1432, 0.6873, 0.5626], ["N", "2i", 0.3284, 0.3505, 0.2031], ["H", "2i", 0.237, 0.4674, 0.8491], ["H", "2i", 0.2407, 0.162, 0.604], ["H", "2i", 0.4806, 0.8316, 0.5199], ["H", "2i", 0.4926, 0.2345, 0.0386], ["Br", "2i", 0.1375, 0.8284, 0.1461]]}}, "notes_on_the_results": {"notes": ["DFT reaches this structure both by itself and after a learned potential has taken the relaxation's first steps. No distortion of lower symmetry was looked for, except any that an order of spins or orbitals brings, so the crystal may be unstable against one.", "Its volume ends 6% smaller and its cell's c ends 6% shorter than in the measured structure from which it began. The calculation leaves out thermal and zero-point expansion.", "The strongest bonds, judged by their lengths, form chains, and the shortest contact between those is H–H at 2.52 Å. Between atoms other than H it is C–C at 3.26 Å.", "The formation energy is relative to solid Hg, graphite, N₂ molecules, H₂ molecules and solid Br₂.", "No moments survive from a start with parallel spins.", "The band gap is direct, at the zone-boundary point k = (0.5, 0, 0). The conduction bands are as low at a point near k = (0.49, −0.23, 0.1), to within 0.01 eV. Here k is in the reciprocal axes of the conventional cell."]}, "run_times": {"relaxation_and_ground_state": ["The learned potential PET-MAD, first guess at the structure, which DFT may not use (29 atoms): 20 s on 4 vCPUs (Intel Xeon).", "r²SCAN+rVV10 single point, 3 runs (29 atoms): from 8 s (36 k-points, spin-polarised) to 10 s (3×3×3 k-mesh, spin-polarised) on 16 vCPUs (AMD EPYC), summing to 27 s.", "r²SCAN+rVV10 relaxation, 5 runs (29 atoms): from 9 s (3×3×3 k-mesh, 2 steps) to 34 s (36 k-points, 14 steps) on 16 vCPUs (AMD EPYC), summing to 84 s.", "r²SCAN+rVV10 single point with band energies, 2 runs (29 atoms, 3×3×3 k-mesh): 10 s (bands at 8 k-points) and 15 s (bands at 124 k-points) on 16 vCPUs (AMD EPYC).", "r²SCAN+rVV10+SOC single point with band energies (29 atoms, 3×3×3 k-mesh, bands at 14 k-points): 17 s on 16 vCPUs (AMD EPYC).", "Together these used 42 vCPU-minutes."]}}